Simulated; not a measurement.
{"formula": "TlBaNpCl6", "space_group": "P-31c", "property": "magnetic ground state among collinear orders", "method": {"name": "r²SCAN+U (U = 1 eV on Np)", "program": "dft", "known_error": "Our tests don't give its error for the magnetic order of a compound of Np or Pu, and it can choose the wrong order, or give one to a crystal that really has none."}, "notes": ["The moments are spins alone, and a site's is that within a sphere whose radius is about 0.4 of its atom's shortest bond.", "The values with spin–orbit coupling rest on a further run, with no atom moved and the spins started along c. All the others leave it out. A small change in an actinide's spin doesn't show that the coupling matters little.", "The moments on neptunium are the spins alone, without the orbital moment, which opposes the spin and is usually as large or larger. The real moments on neptunium, and their order, may be quite different, or they may vanish.", "This is the lowest state found from five collinear starts.", "With spin–orbit coupling a gap in r²SCAN+U is usually too narrow, so it needn't be nearer the real one than the gap without."], "caution": "Some of these results are doubtful; see the notes after them.", "values": {"magnetic_order": "ferromagnetic", "kind_of_order_is_decided_in_this_method": false, "net_moment_μB_per_formula_unit": 4.0, "magnetisation_T": 0.14, "site_moments_μB": {"Np": 3.7}, "with_spin_orbit": {"sizes_of_spin_moments_μB": {"Np": 3.57}, "net_spin_moment_μB_per_formula_unit": 3.88}, "without_it_on_the_same_k_points": {"sizes_of_spin_moments_μB": {"Np": 3.7}, "net_spin_moment_μB_per_formula_unit": 4.0}}, "structure": {"cell": {"a": 7.822, "c": 12.342}, "sites": [["Tl", "2b", 0, 0, 0], ["Ba", "2c", "1/3", "2/3", 0.25], ["Np", "2d", "2/3", "1/3", 0.25], ["Cl", "12i", 0.03, 0.3733, 0.6301]], "relaxed_in": "r²SCAN+U (U = 1 eV on Np)", "starting_structure": "a calculated one from the Alexandria database"}, "ground_state": {"method": "r²SCAN+U", "program": "dft", "energy_above_hull_meV_per_atom": 93}, "notes_on_the_results": {"notes": ["The magnetic order is undecided, since the lowest states are too close to rank with confidence. One of them has opposed spins and no net moment, and the values are for another. The spins lie 7.6 Å or more apart and hardly couple, so they would be paramagnetic at all but the lowest temperatures.", "The electrons with a U may settle in several states, and this is the lowest that a search found in this cell."]}}